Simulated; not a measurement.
{"series": "one dangling bond's passivants (at H128, a dangling bond on Si, backed by three O) in a stack of SiO₂ on Si(001) (model 4), by the passivant", "what_changes": "the passivant", "about": "These values are gathered from the members' own records, and the series may have further members that aren't given here. A pair of members is compared in the methods that have both. The methods disagree on it if two put it in opposite orders, each by more than any stated margin, and it's otherwise too close to tell if one is within that margin. Signs are counted likewise. A percentage is null where the mean size is within the margin. Agreement between methods doesn't show that they're right.", "quantities": [{"quantity": "the binding energy against the free atoms or radicals, in eV, with the Fermi level at mid-gap in Si", "methods_and_checks": ["Plane-wave PAW DFT, with waves that fade out about a cutoff of 510 eV and end at 561, the one k-point (¼, ¼, ¼) and 0.01 eV of Gaussian smearing. The meta-GGA r²SCAN and the screened hybrid HSE06 each relaxed all the atoms, at a fixed lattice. The learned potential PET-MAD proposed the forms. Each defect is in its lowest held charge, and a group such as OH is whole unless a note says otherwise. A layer's band edges are calculated apart, in the same functional on a k-mesh, and lined up by the potential at its inner atoms. They are the bulk material's, and lack a thin layer's confinement, though a monolayer's are those of the lone sheet. A crystal's have r²SCAN's shift from spin–orbit coupling, which nothing else has, and a glass's lie in the tails of its bands. Against 10 measured activation energies of H₂'s reaction with dangling bonds and of the H's loss, with zero-point terms, HSE06 was 0.35 eV off on average (16% of their size). That missed our marks, but beat predicting no change between like cases. The others' mean misses were: HISS 0.36 eV (17%), r²SCAN 0.39 eV (18%). At the Si and Ge of a channel, its barriers counted from H₂ in the gas were on average 0.33 eV too low (21%), and its energies to free an H atom 0.48 eV too high (18%). Some of the measured barriers count from H₂ dissolved in the oxide, which could move that first error by 0.1 eV (6%) either way. Those are all in Si, SiGe, SiC or SiO₂, and no other material's, passivant's or step's energy was checked. r²SCAN's anharmonic X–H stretches were on average 2.6% from 12 measured ones, some of them on free surfaces. That failed our check, as it did no better between like cases than predicting no change. Against 10 measured levels of dangling bonds at Si and SiC under SiO₂, HSE06 was 0.58 eV off on average (28% of the gap). That failed our check, as it did no better between like cases than predicting no change. On Si its +1/0 levels were on average 0.31 eV too low (28%), and its 0/−1 levels 0.13 eV too high (12%). On SiC those of a C adatom over a second-layer C, which may not be the measured centre, were 2.01 eV too high (62%). Against 46 measured levels of main-group defects in bulk crystals, placed in the middle of such stacks' channels, HSE06 gave a value for 43, and was 0.13 eV off on average (7% of the gap). That missed our marks, but beat predicting no change between like cases. Against 24 measured levels of transition metals placed likewise, HSE06 was 0.18 eV off on average (13% of the gap). That passed our check. Against 9 measured levels in insulators, which are less surely assigned, HSE06 gave a value for 7, and was 0.54 eV off on average (8% of the insulator's calculated gap), mostly too low. That missed our marks, but beat predicting no change between like cases. Against 36 measured valence offsets at insulators, HSE06 was 0.73 eV off on average (36% of their size), mostly too low. That missed our marks, but beat predicting no change between like cases. HSE06's isotropic hyperfine couplings were a median of 22% from 9 measured ones. That missed our marks, but beat predicting no change between like cases. For SiO₂ on Si(001) (model 4), the HSE06 barrier for holes from Si into amorphous SiO₂, as a mean over its interfaces, is 0.81 eV (18%) under the median of 4 laboratories' measurements. For SiO₂ on Si(001) (model 4), the HSE06 barrier for electrons from the valence edge of Si into amorphous SiO₂, as a mean over its interfaces, is 0.43 eV (10%) under the median of 2 laboratories' measurements."], "members": [{"member": "F", "note": "At mid-gap HSE06 has the charge +1 when bare, and 0 with the passivant. The stack was built round an H atom at this site, so a larger passivant may have less room than one that was there as the insulator grew.", "HSE06": 6.64, "HISS": 6.81, "r²SCAN": 6.96}, {"member": "H", "note": "At mid-gap HSE06 has the charge +1 when bare, and 0 with the passivant.", "HSE06": 3.97, "HISS": 4.05, "r²SCAN": 4.15}], "agreement": {"margin": 0.05, "all methods": {"on_each_member's_sign": {"agree": 2, "disagree": 0}, "on_each_pair's_order": {"agree": 1, "disagree": 0}}, "HISS against HSE06": {"on_each_member's_sign": {"agree": 2, "disagree": 0}, "on_each_pair's_order": {"agree": 1, "disagree": 0}, "mean_difference": 0.125, "mean_absolute_difference_as_percent_of_the_mean_size": 2.4, "mean_absolute_difference_in_changes_between_members_as_percent_of_their_mean_size": 3.4}, "r²SCAN against HSE06": {"on_each_member's_sign": {"agree": 2, "disagree": 0}, "on_each_pair's_order": {"agree": 1, "disagree": 0}, "mean_difference": 0.25, "mean_absolute_difference_as_percent_of_the_mean_size": 4.7, "mean_absolute_difference_in_changes_between_members_as_percent_of_their_mean_size": 5.2}}}, {"quantity": "the energy that passivation takes up, in eV, with atoms exchanged with their elements and the Fermi level at mid-gap in Si", "methods_and_checks": ["Plane-wave PAW DFT, with waves that fade out about a cutoff of 510 eV and end at 561, the one k-point (¼, ¼, ¼) and 0.01 eV of Gaussian smearing. The meta-GGA r²SCAN and the screened hybrid HSE06 each relaxed all the atoms, at a fixed lattice. The learned potential PET-MAD proposed the forms. Each defect is in its lowest held charge, and a group such as OH is whole unless a note says otherwise. A layer's band edges are calculated apart, in the same functional on a k-mesh, and lined up by the potential at its inner atoms. They are the bulk material's, and lack a thin layer's confinement, though a monolayer's are those of the lone sheet. A crystal's have r²SCAN's shift from spin–orbit coupling, which nothing else has, and a glass's lie in the tails of its bands. Against 10 measured activation energies of H₂'s reaction with dangling bonds and of the H's loss, with zero-point terms, HSE06 was 0.35 eV off on average (16% of their size). That missed our marks, but beat predicting no change between like cases. The others' mean misses were: HISS 0.36 eV (17%), r²SCAN 0.39 eV (18%). At the Si and Ge of a channel, its barriers counted from H₂ in the gas were on average 0.33 eV too low (21%), and its energies to free an H atom 0.48 eV too high (18%). Some of the measured barriers count from H₂ dissolved in the oxide, which could move that first error by 0.1 eV (6%) either way. Those are all in Si, SiGe, SiC or SiO₂, and no other material's, passivant's or step's energy was checked. r²SCAN's anharmonic X–H stretches were on average 2.6% from 12 measured ones, some of them on free surfaces. That failed our check, as it did no better between like cases than predicting no change. Against 10 measured levels of dangling bonds at Si and SiC under SiO₂, HSE06 was 0.58 eV off on average (28% of the gap). That failed our check, as it did no better between like cases than predicting no change. On Si its +1/0 levels were on average 0.31 eV too low (28%), and its 0/−1 levels 0.13 eV too high (12%). On SiC those of a C adatom over a second-layer C, which may not be the measured centre, were 2.01 eV too high (62%). Against 46 measured levels of main-group defects in bulk crystals, placed in the middle of such stacks' channels, HSE06 gave a value for 43, and was 0.13 eV off on average (7% of the gap). That missed our marks, but beat predicting no change between like cases. Against 24 measured levels of transition metals placed likewise, HSE06 was 0.18 eV off on average (13% of the gap). That passed our check. Against 9 measured levels in insulators, which are less surely assigned, HSE06 gave a value for 7, and was 0.54 eV off on average (8% of the insulator's calculated gap), mostly too low. That missed our marks, but beat predicting no change between like cases. Against 36 measured valence offsets at insulators, HSE06 was 0.73 eV off on average (36% of their size), mostly too low. That missed our marks, but beat predicting no change between like cases. HSE06's isotropic hyperfine couplings were a median of 22% from 9 measured ones. That missed our marks, but beat predicting no change between like cases. For SiO₂ on Si(001) (model 4), the HSE06 barrier for holes from Si into amorphous SiO₂, as a mean over its interfaces, is 0.81 eV (18%) under the median of 4 laboratories' measurements. For SiO₂ on Si(001) (model 4), the HSE06 barrier for electrons from the valence edge of Si into amorphous SiO₂, as a mean over its interfaces, is 0.43 eV (10%) under the median of 2 laboratories' measurements."], "members": [{"member": "F", "note": "At mid-gap HSE06 has the charge +1 when bare, and 0 with the passivant. The stack was built round an H atom at this site, so a larger passivant may have less room than one that was there as the insulator grew.", "HSE06": -5.87, "HISS": -6.17, "r²SCAN": -6.1}, {"member": "H", "note": "At mid-gap HSE06 has the charge +1 when bare, and 0 with the passivant.", "HSE06": -1.7, "HISS": -1.79, "r²SCAN": -1.82}], "agreement": {"margin": 0.05, "all methods": {"on_each_member's_sign": {"agree": 2, "disagree": 0}, "on_each_pair's_order": {"agree": 1, "disagree": 0}}, "HISS against HSE06": {"on_each_member's_sign": {"agree": 2, "disagree": 0}, "on_each_pair's_order": {"agree": 1, "disagree": 0}, "mean_difference": -0.195, "mean_absolute_difference_as_percent_of_the_mean_size": 5.2, "mean_absolute_difference_in_changes_between_members_as_percent_of_their_mean_size": 5.0}, "r²SCAN against HSE06": {"on_each_member's_sign": {"agree": 2, "disagree": 0}, "on_each_pair's_order": {"agree": 1, "disagree": 0}, "mean_difference": -0.175, "mean_absolute_difference_as_percent_of_the_mean_size": 4.6, "mean_absolute_difference_in_changes_between_members_as_percent_of_their_mean_size": 2.6}}}]}